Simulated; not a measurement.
{"formula": "LiBr", "space_group": "Fm-3m", "property": "a first look at the phonon spectrum and its stability", "method": {"name": "harmonic phonons in a learned potential, starting from the crystal as relaxed in r²SCAN", "program": "the learned potential PET-MAD", "settings": {"potential": "PET-MAD"}, "run_in": "PET-MAD", "by_quantity": ["standard entropy: PET-MAD, harmonic, on a structure that the potential relaxed and DFT didn't, at 298 K", "heat capacity: PET-MAD, harmonic, at constant volume, on a structure that the potential relaxed and DFT didn't, at 298 K", "highest phonon at Γ without LO–TO splitting: PET-MAD, harmonic, on a structure that the potential relaxed and DFT didn't"], "in_general": "The potential, and not DFT, relaxes the crystal. Force constants come from moving each atom in a supercell. A potential has no electric fields or spins, so the LO–TO splitting is missing. In PET-MAD, 14 of 217 non-magnetic crystals known at room temperature have imaginary modes, and nine in ten of the stable ones' entropies lie within 8% of measured ones (CRC Handbook; Robie and Hemingway, 1995). The potential gives the forces, and no DFT is run. Our own scripts relax the crystal, and find the force constants and frequencies at the calculated wavevectors. phonopy interpolates, and the scripts sum over its modes."}, "notes": ["Harmonic phonons in the learned potential PET-MAD, which learned r²SCAN, from moving each atom in a supercell at least 18 Å across. The potential itself relaxed the crystal, to 20.45 Å³ per atom, and every value here is for that structure, which DFT didn't relax. The potential has no electric fields, so a polar insulator's LO–TO splitting is missing, and the top of its spectrum may be too low.", "Dispersion: every mode's frequency in cm⁻¹ along three lines from Γ, in the reciprocal axes of the conventional cell, up to the wave that doubles the primitive cell. A point with * is interpolated."], "values": {"has_no_imaginary_phonon_by_a_learned_potential": true, "lowest_optical_phonon_at_Γ_(negative_if_imaginary)_by_a_learned_potential_in_cm⁻¹": 158, "highest_phonon_at_Γ_without_the_LO_shift_by_a_learned_potential_in_cm⁻¹": 158, "lowest_phonon_among_the_waves_that_double_the_cell_(negative_if_imaginary)_by_a_learned_potential_in_cm⁻¹": 70, "most_imaginary_phonon_(negative_or_0_if_there_is_none)_by_a_learned_potential_in_cm⁻¹": 0, "top_of_the_phonon_spectrum_by_a_learned_potential_in_cm⁻¹": 353, "mean_phonon_frequency_by_a_learned_potential_in_cm⁻¹": 147, "ratio_of_the_lowest_phonon_gap's_upper_edge_to_its_lower_(1_if_there_is_no_gap)_by_a_learned_potential": 1.27, "zero-point_energy_by_a_learned_potential_in_meV_per_atom": 27.4, "vibrational_entropy_at_298_K_by_a_learned_potential_in_J/(K·mol_of_atoms)": 37.2, "harmonic_heat_capacity_at_298_K_by_a_learned_potential_in_J/(K·mol_of_atoms)": 23.7}, "structure": {"cell": {"a": 5.481}, "sites": [["Li", "4a", 0, 0, 0], ["Br", "4b", 0.5, 0.5, 0.5]], "relaxed_in": "r²SCAN", "starting_structure": "a measured one from the Crystallography Open Database"}, "notes_on_the_results": {"notes": ["Stability: no mode is imaginary at the wavevectors that were calculated, and the interpolation finds none between them, though it can miss a weak instability to a uniform strain.", "At Γ the optical modes are at 158 (×3) cm⁻¹. The whole spectrum's top is 353 cm⁻¹.", "On the zone's boundary, where a wave doubles the cell, the lowest mode at each point is 70 cm⁻¹ at L and 78 cm⁻¹ at X. The softest has 100% of its kinetic energy on Br, and moves the atoms mostly across the wavevector. Br moves furthest.", "Branches, with each element's share of their kinetic energy: 3 from 0 to 124 cm⁻¹ (97% Br); 3 from 157 to 353 cm⁻¹ (97% Li). The gap between them is 33 cm⁻¹ wide, and the frequency of its upper edge is 1.27 times that of its lower edge.", "The mean frequency is 147 cm⁻¹. By element it is 205 for Li and 89 for Br. At 298 K the root-mean-square displacement along one axis is 0.186 Å for Li and 0.124 Å for Br.", "The zero-point energy is 27.4 meV per atom, and the vibrational free energy, with it, is −34 meV per atom at 298 K, −180 at 600 K and −433 at 1000 K. At 298 K the entropy is 37.2 and the heat capacity at constant volume 23.7 J/(K·mol of atoms), which is 95% of 3R. These leave out anharmonicity, thermal expansion and any part of the electrons or spins.", "Along (ζ, 0, 0), ζ = 0: 0 (×3), 158 (×3); ζ = 1/4*: 39 (×2), 53, 173 (×2), 275; ζ = 1/2: 60 (×2), 99, 167 (×2), 268; ζ = 3/4*: 74 (×2), 117, 164 (×2), 207; ζ = 1: 78 (×2), 114, 168 (×2), 184.", "Along (ζ, ζ, 0), ζ = 0: as above; ζ = 1/4: 43, 49, 76, 164, 165, 338; ζ = 1/2: 71, 86, 111, 174, 175, 296; ζ = 3/4: 80, 104, 108, 171, 183, 224; ζ = 1: 78 (×2), 114, 168 (×2), 184.", "Along (ζ, ζ, ζ), ζ = 0: as above; ζ = 1/8*: 31 (×2), 51, 166 (×2), 278; ζ = 1/4*: 53 (×2), 87, 175 (×2), 349; ζ = 3/8*: 66 (×2), 116, 179 (×2), 344; ζ = 1/2: 70 (×2), 124, 181 (×2), 352."]}, "run_times": {"this_calculation": ["The learned potential PET-MAD, relaxation, and finite-displacement phonons in a supercell (256 atoms, 12 displacements): 26 s on 4 vCPUs (AMD EPYC).", "phonopy, phonon spectrum and thermal properties from given force constants (2 atoms): 2 s on 4 vCPUs (AMD EPYC).", "phonopy, phonon dispersion from given force constants (2 atoms): 1 s on 4 vCPUs (AMD EPYC).", "Together these used 1.9 vCPU-minutes."]}}